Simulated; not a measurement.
{"formula": "TiC", "space_group": "Fm-3m", "property": "relaxed structure and ground state", "method": {"name": "BEEF-vdW", "program": "VASP 6.6.1", "in_general": "The crystal is relaxed with density functional theory in VASP, a plane-wave PAW code, using BEEF-vdW, a nonlocal van der Waals functional that was trained on molecules, solids and surfaces, with spin. DFT starts from a learned potential's guess (PET-MAD or PET-OMat) where that lies near the starting structure, and from the starting structure too where the guess goes far. A few collinear magnetic orders are tried wherever a moment survives, and the relaxation keeps the starting symmetry unless such an order lowers it. All this is at 0 K, for perfectly ordered crystals, without zero-point energy, spin–orbit coupling or a Hubbard U. VASP gives the energies, forces and stresses, and our own optimiser moves the atoms and the cell, with the stress corrected for the finite cutoff."}, "values": {"volume_Å3_per_atom": 10.17, "density_g_per_cm3": 4.89, "formation_energy_eV_per_atom": -0.815, "band_gap_eV": 0.0, "magnetic_order": "none"}, "structure": {"cell": {"a": 4.333}, "sites": [["Ti", "4a", 0, 0, 0], ["C", "4b", 0.5, 0.5, 0.5]], "relaxed_in": "BEEF-vdW", "starting_structure": "a measured one from the Crystallography Open Database", "before_relaxation": {"space_group": "Fm-3m", "cell": {"a": 4.328}, "sites": [["Ti", "4a", 0, 0, 0], ["C", "4b", 0.5, 0.5, 0.5]]}}, "measured": ["Measured at an unlisted temperature: a = 4.328 Å (Acta Chemica Scandinavica A 32, 89, 1978; COD 9012564). The relaxed volume is 0.3% larger."], "notes_on_the_results": {"notes": ["Relaxed TiC: space group Fm-3m, 2 atoms in the primitive cell, 10.17 Å³ per atom, 4.89 g/cm³", "Neighbours: Ti has 6 C at 2.17 Å and 12 Ti at 3.06 Å [TiC₆ octahedron]. C has 6 Ti at 2.17 Å.", "Formation energy: −0.815 eV per atom, from hcp Ti (space group P6_3/mmc) and graphite (space group P6_3/mmc).", "Magnetism: no moments. No lower state came from starting with parallel spins.", "Band gap (BEEF-vdW): none, so it is a metal. Its electrons could fill whole bands, but these overlap the next by at least 1.09 eV. The density of states at the Fermi level, averaged over about 0.1 eV, is 0.14 per eV per atom."]}, "run_times": {"this_calculation": ["VASP, BEEF-vdW single point, 3 runs (2 atoms, light settings): from 12 s (12×12×12 k-mesh) to 21 s (12×12×12 k-mesh, spin-polarised) on 16 vCPUs, summing to 51 s.", "The learned potential PET-OMat, finite-difference Hessian to precondition DFT's relaxation, 2 runs (2 atoms): 10 to 11 s each on 4 vCPUs (AMD EPYC).", "VASP, BEEF-vdW relaxation, 2 runs (2 atoms): 40 s (17×17×17 k-mesh, 3 steps) and 49 s (13×13×13 k-mesh, 4 steps) on 16 vCPUs.", "VASP, BEEF-vdW single point with band energies (2 atoms, 13×13×13 k-mesh, bands at 177 k-points): 18 s on 16 vCPUs (AMD EPYC).", "Together these used 44 vCPU-minutes."]}}